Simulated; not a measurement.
{"material": "amorphous SiO₂/largely crystalline HfO₂ with an oxide layer of 50% Nd and 50% P", "family": "dipole layers between amorphous silica and largely crystalline hafnia", "design": {"dopant": "Nd", "codopant": "P", "share": 50}, "added_cations_1e14_per_cm2": {"Nd": 3.63, "P": 3.63}, "method": "Learned potentials made this structure. NEP89 quenched the two films, and PET-MAD relaxed them, and then, with every mass set to 25 u, melted the middle of the stack at 5000 K, held it at 3200 K for 4.5 ps, cooled it to 1400 K in 9 ps and then to 100 K, and relaxed it. r²SCAN in our DFT code at 500 eV (PAW, Γ point, dipole correction) then relaxed it for up to 12 steps, towards 0.12 eV/Å. Atoms tagged 0 stayed where the potentials put them, and those tagged 2 moved as one body. The undoped stacks' and crystalline oxides' values were calculated beforehand in our DFT code, with the same PAW files. A threshold shift is the vacuum step of a blank, which is the same stack with a layer of HfO₂, less this stack's. The learned potential is poor for open 4f shells, so it melted La in place of Nd, and only the DFT relaxation tells the two apart. There Nd is trivalent, with its 4f electrons held in the core, so their levels are left out of the gap. In trials with P alone, no chain of bonds joined the silica to the hafnia in 3 of 16 cells. The shift of such a cell is that of two separate faces with the oxide between them, and not of a bonded gate stack.", "check_against_measurements": {"summary": "This method missed its check against measured shifts twice. At first, against the stack with no layer, only three of La, Al, Y, Mg and Sc had the right sign, where four were asked. The blank was brought in after that, and Ti, Ta, Sr and three lanthanides were tried, the last with Y standing in for them in the melt. Differences between layers were then 0.32 V off (root mean square), where 0.25 was allowed and predicting no change gives 0.44. Against the blank, ten of the 11 shifts were too negative, and two of the three measured as positive weren't reproduced. The most negative shift was about twice the largest reported for it, and for the four new elements with negative measured shifts, differences were no better than predicting none. So the check supports a large change's direction, and not its size. Most measured doses are unknown, and two values are inferred from abstracts. The other elements, and the gap, thickness and energy, are unchecked.", "properties": {"threshold shift": {"bar": "missed, with differences between layers 0.32 V off, where 0.25 was allowed and predicting no change gives 0.44, and two of three measured positive shifts not reproduced", "least_change_taken_as_resolved": "0.75 V"}}}, "limits": "There is no silicon channel, gate metal or fixed charge, and the layer was put at the interface by hand. The potentials have no explicit long-range electrostatics. PET-MAD's energies favour large dipoles more than r²SCAN's do, so it probably exaggerates differences between layers. The slab's free faces can set its gap. The melt's height is fixed by an assumed volume for each oxide, which the added thickness mostly repeats.", "caution": "Some of these results are doubtful; see the notes after them.", "zero_of_the_shifts": "The blank only adds HfO₂ to HfO₂, which should shift nothing, yet its vacuum step lies 0.26 ± 0.05 V from that of the stack with no layer, for an unknown cause. So the zero of these shifts is unsure by about that much, and those from the blank were mostly more negative than the measured ones.", "cells": 128, "threshold_shift_V": {"mean": -0.519, "standard_error": 0.081}, "added_thickness_angstrom": {"mean": 3.255, "standard_error": 0.023}, "slab_gap_r2SCAN_plus_HSE06_opening_eV": {"mean": 4.977, "standard_error": 0.062}, "energy_per_cation_from_crystalline_oxide_eV": {"mean": -0.881, "standard_error": 0.034}, "single_cells_shifts_V": [0.46, -0.3, -1.66, -0.44, -0.23, 0.5, -0.6, -2.28, -0.03, 0.51, -1.25, 0.08, 0.84, -2.57, 0.19, -0.92, 0.33, -0.81, 0.75, -0.1, -1.36, -0.08, 0.49, -0.11, 0.15, -0.31, -1.23, 0.37, -0.6, 0.18, -2.37, -1.12, -0.92, -1.67, -0.18, -3.21, -0.74, -1.02, 0.49, -0.42, -0.96, 0.69, -0.3, -0.19, -0.35, -0.25, 0.48, 0.07, 0.66, -1.92, -0.25, -0.42, 0.17, 1.26, -0.31, -0.41, -1.98, 0.03, 0.44, -1.63, -1.08, -0.92, -0.38, 0.17, -1.07, 0.16, 0.04, 0.31, -0.24, -0.26, -0.28, -0.42, 0.12, -0.14, -1.1, -1.03, -0.51, -2.31, -2.55, 0.45, -0.61, -0.97, 1.0, -0.08, -0.74, -1.04, 0.8, 0.12, -2.39, -2.58, 0.14, 0.34, 0.74, 0.49, -2.24, -0.72, -0.8, 0.21, -0.49, -1.52, -0.82, -0.74, 0.38, -1.16, -0.85, -1.57, -1.07, -0.45, -0.51, -0.61, 0.46, -3.79, -0.56, 0.04, 0.23, -0.73, -0.38, -0.27, -2.12, -1.28, -0.92, -0.01, 0.77, -1.28, -0.91, -0.49, 0.25, -0.28], "report": "Means over 128 cells, each ± its standard error. Learned potentials melted, quenched and relaxed them, and r²SCAN relaxed their middles further.\nThreshold shift from the blank: −0.52 ± 0.08 V. Single cells scatter by 0.92 V, with quartiles of −0.99, −0.38 and +0.15 V.\nThat is a dipole of −0.19 ± 0.03 D for each added cation, counted positive where the hafnia's side is positive.\nFrom the stack with no layer, the shift would be −0.25 ± 0.09 V. The check against measurements didn't settle which zero is better.\nFormal ionic charges on the same atoms, with no electronic screening, would give −1.10 ± 0.28 V from the blank.\nIn 4 of the cells, HSE06 at fixed atoms moves the shift by −0.01 ± 0.02 V. That isn't included.\nNo measured shift was compared for Nd.\nNo measured shift was compared for P.\nNd: effective coordination number 5.2, with Nd–O bonds of 2.37 Å. Of its oxygens, 27% also bind Si and 48% Hf. Its depths have a standard deviation of 1.8 Å.\nP: effective coordination number 3.9, with P–O bonds of 1.54 Å. Of its oxygens, 15% also bind Si and 49% Hf. Its depths have a standard deviation of 1.6 Å.\nAgainst the stack with no layer, Si–O–Si bridges change by +0.6 ± 0.2 a cell, and oxygens on just one Si by −1.0 ± 0.3. Against the blank, whose HfO₂ itself opens about two bridges, they change by +2.6 ± 0.2 and −5.1 ± 0.3.\nThickness added to the stack with no layer: +3.26 ± 0.02 Å. The melt was held 3.34 Å taller, by an assumed 46.0 Å³ for each added cation with its oxygen, so this thickness mostly repeats an input.\nGap of the whole slab: 4.98 ± 0.06 eV, against 5.09 in the blank. It is r²SCAN's mean of 3.95 eV, plus the 1.03 eV that HSE06 adds in 4 of the cells.\nIn r²SCAN the highest filled state lies 95% on O, with 25% in the two unmelted outer layers. In r²SCAN the lowest empty state lies 45% on O, 45% on Hf, 6% on Si, with 66% in the two unmelted outer layers. A state's shares are as our DFT code divides it among the atoms, and another division would give other shares.\nEnergy to take in a cation from Nd₂O₃ (space group 206, relaxed in r²SCAN in VASP) and P₂O₅ (space group 62, relaxed in r²SCAN in VASP): −0.88 ± 0.03 eV. It includes what the fast quench leaves in the glass.\nThe learned potential is poor for open 4f shells, so it melted La in place of Nd, and only the DFT relaxation tells the two apart. There Nd is trivalent, with its 4f electrons held in the core, so their levels are left out of the gap.\nIn trials with P alone, no chain of bonds joined the silica to the hafnia in 3 of 16 cells. The shift of such a cell is that of two separate faces with the oxide between them, and not of a bonded gate stack.\nr²SCAN's root mean square force on the melted atoms was 0.27 eV/Å before it relaxed them. The largest force left in a cell has a median of 0.11 eV/Å, and is at most 3.69.", "notes_on_the_results": {"known_limit": "Where our DFT code holds a lanthanide's 4f shell in the core, it uses pslibrary's PAW files with an added f projector. That projector was set by agreement with VASP, so a repeat in VASP isn't wholly independent. "}, "run_times": ["melt and quench of 2 cells with the learned potential PET-MAD, 64 runs (168 atoms): 2,090 to 5,038 s each on 4 vCPUs (AMD EPYC, Intel Xeon).", "r²SCAN relaxation in our DFT code, 128 runs (168 atoms): 156 to 801 s each on 16 vCPUs (AMD EPYC, Intel Xeon).", "HSE06 single point in our DFT code, 4 runs (168 atoms): 459 to 855 s each on 16 vCPUs (AMD EPYC, Intel Xeon)."]}